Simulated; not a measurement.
{"formula": "Ba2YTe3", "space_group": "C2/m", "property": "plasma frequency and Fermi velocity", "method": {"name": "r²SCAN+rVV10", "program": "The DFT code and BoltzTraP2 26.3.1", "known_error": "In our tests on 28 metals, its plasma frequencies missed the measured ones by 13% in the median and were mostly too high, most of all in the magnets Fe and FeSn, at 1.7 and 2.6 times the measured."}, "notes": ["BoltzTraP2 interpolated the bands from 433 irreducible k-points. The sums over the Fermi surface are at 300 K, without spin–orbit coupling. The plasma frequency is Drude's, unscreened. All electrons are taken to have one mean free path λ, which isn't calculated. Correlations that make electrons heavier are left out."], "values": {"plasma_frequency_eV": 2.93, "rms_fermi_velocity_1e5_m_per_s": 5.88, "resistivity_times_mean_free_path_1e-16_ohm_m2": 34.2, "lowest_plasma_frequency_eV": 2.77, "highest_plasma_frequency_eV": 3.02, "resistivity_times_mean_free_path_along_best_axis_1e-16_ohm_m2": 32.4, "resistivity_times_mean_free_path_along_worst_axis_1e-16_ohm_m2": 37.7}, "structure": {"cell": {"a": 8.134, "b": 14.076, "c": 8.263, "beta": 109.23}, "sites": [["Ba", "2a", 0, 0, 0], ["Ba", "2d", 0, 0.5, 0.5], ["Ba", "4g", 0, 0.3414, 0], ["Y", "4h", 0, 0.1685, 0.5], ["Te", "4i", 0.2177, 0, 0.7192], ["Te", "8j", 0.2461, 0.1776, 0.2727]], "relaxed_in": "r²SCAN+rVV10", "starting_structure": "a calculated one from the Alexandria database"}, "ground_state": {"method": "r²SCAN+rVV10", "program": "dft", "energy_above_hull_meV_per_atom": 42, "magnetic_order": "none"}, "notes_on_the_results": {"notes": ["The plasma frequency is 3.02 eV at 17° from a, 3.01 along b and 2.77 at 17° from the normal to the ab plane, with a root mean square of 2.93. On their own k-mesh, these sums have 0.35 states per eV and atom at the Fermi level.", "The resistivity times λ is 32.4 × 10⁻¹⁶ Ω m² along b, 33.0 at 16° from a and 37.7 at 16° from the normal to the ab plane, with a harmonic mean of 34.2."]}, "run_times": {"this_property": ["r²SCAN+rVV10 single point with band energies, 5 runs (12 atoms, 96 k-points): from 18 s (bands at 60 k-points) to 56 s (bands at 320 k-points) on 16 vCPUs (AMD EPYC), summing to 3.0 min.", "BoltzTraP2, band interpolation and Boltzmann transport, 3 runs (12 atoms, 5 bands): from 2 s (60 irreducible k-points) to 3 s (433 irreducible k-points) on 4 vCPUs (Intel Xeon), summing to 7 s.", "Together these used 48 vCPU-minutes."]}}